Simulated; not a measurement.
{"material": "amorphous SiO₂/largely crystalline HfO₂ with an oxide layer of 50% Dy and 50% Hg", "family": "dipole layers between amorphous silica and largely crystalline hafnia", "design": {"dopant": "Hg", "codopant": "Dy", "share": 50}, "added_cations_1e14_per_cm2": {"Dy": 3.63, "Hg": 3.63}, "method": "Learned potentials made this structure. NEP89 quenched the two films, and PET-MAD relaxed them, and then, with every mass set to 25 u, melted the middle of the stack at 5000 K, held it at 3200 K for 4.5 ps, cooled it to 1400 K in 9 ps and then to 100 K, and relaxed it. r²SCAN in our DFT code at 500 eV (PAW, Γ point, dipole correction) then relaxed it for up to 12 steps, towards 0.12 eV/Å. Atoms tagged 0 stayed where the potentials put them, and those tagged 2 moved as one body. The undoped stacks' and crystalline oxides' values were calculated beforehand in our DFT code, with the same PAW files. A threshold shift is the vacuum step of a blank, which is the same stack with a layer of HfO₂, less this stack's. The learned potential is poor for open 4f shells, so it melted Y in place of Dy, and only the DFT relaxation tells the two apart. There Dy is trivalent, with its 4f electrons held in the core, so their levels are left out of the gap.", "check_against_measurements": "This method missed its check: for six elements, differences between mean shifts were 0.32 V off, where 0.25 was allowed and predicting no change gives 0.44. That supports a large change's direction, and not its size. The other quantities are unchecked. Measured with Dy alone, in other stacks: about −0.25 V from a 1 nm cap, of which an unknown share reached the interface (Van Elshocht et al., Journal of Vacuum Science and Technology B 27, 209, 2009). No measured shift was compared for Hg.", "limits": "There is no silicon channel, gate metal or fixed charge, and the layer was put at the interface by hand. The potentials have no explicit long-range electrostatics. PET-MAD's energies favour large dipoles more than r²SCAN's do, so it probably exaggerates differences between layers. The slab's free faces can set its gap. The melt's height is fixed by an assumed volume for each oxide, which the added thickness mostly repeats.", "note": "This is one small glass. Its step scatters from glass to glass by 0.6 to 1.2 V, depending on the layer, so only the mean of many is a prediction. A state's shares are as our DFT code divides it among the atoms, and another division would give other shares.", "caution": "Some of these results are doubtful; see the notes after them.", "zero_of_the_shifts": "The blank only adds HfO₂ to HfO₂, which should shift nothing, yet its vacuum step lies 0.26 ± 0.05 V from that of the stack with no layer, for an unknown cause. So the zero of these shifts is unsure by about that much, and those from the blank were mostly more negative than the measured ones.", "r2SCAN": {"vacuum_step_hafnia_less_silica_eV": -0.3, "slab_gap_eV": 2.369, "highest_filled_state_shares": {"O": 0.96, "Si": 0.0, "Hf": 0.04, "Hg": 0.0, "Dy": 0.0}, "lowest_empty_state_shares": {"O": 0.51, "Si": 0.03, "Hf": 0.04, "Hg": 0.4, "Dy": 0.01}, "threshold_shift_V": -1.623, "largest_force_left_eV_per_angstrom": 0.095, "dopants": {"Dy": {"effective_coordination_number": 6.19, "oxygen_bond_angstrom": 2.295, "share_of_its_oxygens_on_Si": 0.15, "share_of_its_oxygens_on_Hf": 0.85}, "Hg": {"effective_coordination_number": 2.57, "oxygen_bond_angstrom": 2.078, "share_of_its_oxygens_on_Si": 0.44, "share_of_its_oxygens_on_Hf": 0.56}}, "Si_O_Si_bridges": 44, "oxygens_on_one_Si": 8, "O_O_bonds": 0}, "structure_from_the_learned_potentials": {"cell_angstrom": [10.5, 10.5, 29.0], "elements": "O O O O O Si O Si O O O O Si O Si O Si O Si O O O O Si O Si Si Si O Si O O O Si O Si Si O Si Si O O Si O O Si O Si O O O O O O O Si Si O O O O Si O O O O O O Si O O Si O O O O Hf O Hf Hf Hf Hf O O O O O O O Hf O O O O O O Hf O Hf Hf O O O O O O Hf O O O O Hf O Hf O O O Hf O Hf O O O O Hf O O O O O Hf Hf Hf O O Hf Hf O O Hf O Hf Hf Hf Hg Hg Dy O O O O O O Dy O Hg Dy Hg O O Dy O", "tags": "111010001010100110011111111010010001111111010010001100111010000001000010112111222221212221211121221211112122112121212222221122122212111112112112111111111111111111", "positions_angstrom": [[3.943, 2.018, 10.32], [2.494, 7.662, 10.048], [5.842, 2.385, 12.046], [7.817, 4.798, 8.202], [0.082, 4.026, 12.569], [1.522, 1.25, 6.452], [5.402, 3.393, 7.945], [4.64, 0.647, 6.583], [9.22, 9.096, 10.823], [2.52, 8.545, 5.632], [4.344, 4.817, 9.928], [1.077, 5.396, 6.932], [4.376, 0.592, 9.65], [9.558, 6.74, 8.164], [8.636, 4.002, 7.046], [9.477, 0.94, 9.571], [2.655, 7.214, 11.586], [3.071, 0.876, 6.338], [10.462, 2.067, 8.805], [2.187, 8.33, 12.626], [4.187, 6.643, 11.835], [7.809, 6.901, 10.045], [3.319, 1.618, 12.921], [1.088, 5.199, 13.157], [7.723, 0.474, 11.803], [9.276, 6.958, 14.109], [6.345, 10.07, 11.965], [1.106, 8.886, 6.349], [9.274, 8.322, 19.766], [4.436, 5.568, 5.95], [0.708, 10.421, 5.889], [8.395, 3.206, 11.578], [4.964, 9.688, 5.949], [10.241, 6.297, 6.744], [1.336, 2.779, 5.846], [8.206, 7.893, 11.281], [4.716, 5.172, 11.446], [10.203, 0.802, 12.215], [4.205, 2.447, 11.89], [9.228, 0.229, 11.064], [6.291, 4.94, 11.833], [9.572, 5.114, 10.236], [2.011, 4.146, 6.478], [8.854, 7.09, 12.543], [1.316, 8.785, 7.976], [4.153, 4.334, 8.43], [0.358, 2.931, 10.15], [5.995, 3.208, 6.421], [0.04, 7.7, 5.966], [4.352, 5.691, 7.571], [0.267, 6.253, 14.075], [1.725, 5.897, 11.867], [7.597, 3.036, 6.315], [9.241, 5.176, 6.077], [3.011, 10.197, 9.577], [9.868, 3.803, 11.092], [6.954, 3.532, 12.354], [9.753, 3.099, 7.787], [6.818, 8.528, 11.8], [5.626, 4.54, 5.556], [3.855, 8.33, 7.87], [4.02, 8.399, 6.241], [4.667, 7.1, 5.505], [5.421, 1.825, 5.817], [1.115, 1.322, 7.997], [5.363, 10.375, 10.701], [2.792, 3.655, 7.832], [5.012, 0.698, 8.167], [2.661, 8.774, 8.893], [3.067, 4.83, 5.436], [7.36, 3.422, 13.914], [8.626, 5.834, 9.132], [7.827, 5.496, 17.695], [4.0, 2.8, 17.808], [2.268, 2.078, 23.562], [0.849, 2.918, 17.711], [2.213, 6.945, 18.402], [3.736, 8.113, 17.814], [7.518, 8.475, 23.135], [2.266, 5.889, 22.04], [0.518, 8.476, 23.138], [0.518, 3.225, 23.137], [7.518, 7.002, 21.747], [5.813, 8.389, 19.388], [0.517, 9.727, 21.553], [0.706, 0.351, 17.853], [0.518, 1.754, 21.748], [5.769, 7.33, 23.561], [0.518, 4.477, 21.555], [7.588, 4.387, 15.904], [9.266, 9.769, 23.509], [2.224, 8.37, 19.816], [5.71, 5.176, 15.883], [3.7, 5.553, 17.849], [9.267, 2.078, 23.561], [9.308, 0.343, 19.87], [4.019, 8.475, 23.139], [7.517, 1.752, 21.747], [4.639, 10.05, 15.198], [5.767, 5.889, 22.039], [9.246, 3.162, 19.333], [5.77, 0.388, 19.844], [0.503, 5.588, 17.921], [5.786, 5.574, 19.722], [2.267, 7.328, 23.564], [2.215, 5.619, 19.944], [5.767, 0.64, 22.037], [9.268, 7.328, 23.563], [7.521, 0.304, 17.893], [3.975, 0.292, 17.918], [4.016, 4.475, 21.556], [0.483, 9.58, 19.434], [7.517, 9.726, 21.552], [4.064, 4.242, 19.366], [4.016, 9.725, 21.554], [5.813, 3.049, 19.558], [2.265, 9.77, 23.512], [2.267, 0.64, 22.038], [0.518, 7.003, 21.748], [9.268, 0.64, 22.036], [5.768, 2.079, 23.562], [5.767, 4.521, 23.514], [7.245, 2.99, 17.443], [9.267, 5.637, 19.911], [7.518, 3.224, 23.138], [4.018, 1.753, 21.748], [2.298, 3.084, 19.751], [4.017, 7.001, 21.751], [7.515, 4.476, 21.554], [2.265, 4.52, 23.514], [0.523, 4.159, 19.46], [9.268, 5.889, 22.039], [7.553, 9.506, 19.455], [2.266, 0.384, 19.932], [5.798, 0.861, 16.02], [4.046, 9.419, 19.417], [5.712, 1.564, 18.059], [9.267, 4.518, 23.511], [5.675, 8.528, 15.826], [9.327, 6.928, 18.334], [5.768, 9.77, 23.511], [2.348, 1.607, 18.325], [7.47, 4.225, 19.353], [4.018, 3.224, 23.139], [0.794, 9.27, 15.287], [0.806, 4.386, 16.058], [7.645, 9.599, 16.017], [9.102, 0.639, 15.484], [3.886, 4.015, 12.245], [9.422, 8.39, 14.898], [7.828, 8.168, 17.673], [8.323, 6.031, 14.978], [2.09, 4.496, 14.256], [5.624, 6.955, 17.645], [0.5, 8.088, 17.857], [2.544, 10.303, 12.561], [9.366, 1.704, 17.591], [3.957, 4.8, 15.094], [2.652, 10.036, 15.237], [9.372, 3.334, 15.666], [9.194, 1.97, 13.877], [5.583, 10.187, 13.382]]}, "structure_after_r2SCAN": {"cell_angstrom": [10.5, 10.5, 29.0], "elements": "O O O O O Si O Si O O O O Si O Si O Si O Si O O O O Si O Si Si Si O Si O O O Si O Si Si O Si Si O O Si O O Si O Si O O O O O O O Si Si O O O O Si O O O O O O Si O O Si O O O O Hf O Hf Hf Hf Hf O O O O O O O Hf O O O O O O Hf O Hf Hf O O O O O O Hf O O O O Hf O Hf O O O Hf O Hf O O O O Hf O O O O O Hf Hf Hf O O Hf Hf O O Hf O Hf Hf Hf Hg Hg Dy O O O O O O Dy O Hg Dy Hg O O Dy O", "tags": "111010001010100110011111111010010001111111010010001100111010000001000010112111222221212221211121221211112122112121212222221122122212111112112112111111111111111111", "positions_angstrom": [[3.933, 2.01, 10.266], [2.542, 7.645, 10.016], [5.875, 2.33, 11.884], [7.817, 4.798, 8.202], [0.117, 4.028, 12.477], [1.522, 1.25, 6.452], [5.402, 3.393, 7.945], [4.64, 0.647, 6.583], [9.172, 9.074, 10.667], [2.52, 8.545, 5.632], [4.353, 4.822, 9.912], [1.077, 5.396, 6.932], [4.382, 0.575, 9.642], [9.558, 6.74, 8.164], [8.636, 4.002, 7.046], [9.436, 0.957, 9.511], [2.751, 7.184, 11.54], [3.071, 0.876, 6.338], [10.462, 2.067, 8.805], [2.311, 8.285, 12.599], [4.288, 6.634, 11.793], [7.752, 6.881, 9.992], [3.314, 1.641, 12.847], [1.176, 5.174, 13.007], [7.76, 0.428, 11.82], [9.398, 6.881, 13.921], [6.336, 10.041, 11.957], [1.106, 8.886, 6.349], [9.413, 8.121, 19.38], [4.436, 5.568, 5.95], [0.708, 10.421, 5.889], [8.44, 3.147, 11.408], [4.964, 9.688, 5.949], [10.241, 6.297, 6.744], [1.336, 2.779, 5.846], [8.202, 7.872, 11.204], [4.804, 5.161, 11.407], [10.276, 0.71, 12.059], [4.235, 2.432, 11.826], [9.224, 0.183, 10.972], [6.383, 4.892, 11.733], [9.612, 5.13, 10.197], [2.011, 4.146, 6.478], [8.948, 7.028, 12.365], [1.316, 8.785, 7.976], [4.153, 4.334, 8.43], [0.413, 2.927, 10.112], [5.995, 3.208, 6.421], [0.04, 7.7, 5.966], [4.352, 5.691, 7.571], [0.418, 6.268, 13.909], [1.831, 5.849, 11.719], [7.597, 3.036, 6.315], [9.241, 5.176, 6.077], [3.012, 10.193, 9.568], [9.902, 3.801, 11.022], [7.007, 3.446, 12.194], [9.753, 3.099, 7.787], [6.853, 8.506, 11.803], [5.626, 4.54, 5.556], [3.855, 8.33, 7.87], [4.02, 8.399, 6.241], [4.667, 7.1, 5.505], [5.421, 1.825, 5.817], [1.115, 1.322, 7.997], [5.413, 10.35, 10.641], [2.792, 3.655, 7.832], [5.012, 0.698, 8.167], [2.661, 8.774, 8.893], [3.067, 4.83, 5.436], [7.419, 3.274, 13.738], [8.626, 5.834, 9.132], [7.941, 5.327, 17.396], [4.135, 2.578, 17.432], [2.404, 1.879, 23.166], [0.94, 2.67, 17.39], [2.324, 6.734, 18.01], [3.841, 7.908, 17.428], [7.653, 8.276, 22.739], [2.402, 5.69, 21.644], [0.653, 8.278, 22.742], [0.653, 3.026, 22.742], [7.654, 6.803, 21.351], [5.923, 8.19, 19.039], [0.652, 9.528, 21.157], [0.841, 0.122, 17.478], [0.654, 1.555, 21.352], [5.904, 7.131, 23.166], [0.654, 4.278, 21.159], [7.737, 4.226, 15.644], [9.401, 9.57, 23.113], [2.346, 8.15, 19.431], [5.874, 5.041, 15.622], [3.803, 5.334, 17.448], [9.402, 1.879, 23.165], [9.454, 0.151, 19.456], [4.154, 8.276, 22.743], [7.652, 1.554, 21.351], [4.615, 9.951, 15.27], [5.902, 5.69, 21.644], [9.372, 2.983, 19.013], [5.85, 0.187, 19.456], [0.615, 5.374, 17.53], [5.893, 5.388, 19.336], [2.403, 7.13, 23.168], [2.348, 5.411, 19.547], [5.902, 0.441, 21.641], [9.403, 7.129, 23.167], [7.63, 0.097, 17.567], [4.145, 0.032, 17.414], [4.151, 4.276, 21.16], [0.614, 9.358, 19.054], [7.652, 9.527, 21.156], [4.18, 4.039, 18.993], [4.151, 9.526, 21.158], [5.924, 2.864, 19.228], [2.4, 9.571, 23.116], [2.402, 0.441, 21.642], [0.653, 6.804, 21.352], [9.403, 0.442, 21.64], [5.903, 1.88, 23.166], [5.902, 4.322, 23.118], [7.384, 2.806, 17.158], [9.419, 5.457, 19.53], [7.653, 3.026, 22.742], [4.153, 1.554, 21.353], [2.429, 2.871, 19.351], [4.152, 6.803, 21.355], [7.651, 4.277, 21.158], [2.4, 4.321, 23.119], [0.647, 3.971, 19.091], [9.403, 5.69, 21.643], [7.674, 9.272, 19.08], [2.457, 0.173, 19.506], [5.991, 0.756, 15.714], [4.162, 9.208, 19.035], [5.873, 1.397, 17.726], [9.402, 4.32, 23.115], [5.722, 8.393, 15.608], [9.454, 6.73, 17.946], [5.903, 9.572, 23.115], [2.479, 1.4, 17.92], [7.592, 4.036, 19.02], [4.153, 3.026, 22.743], [0.772, 9.32, 15.135], [1.004, 4.009, 15.726], [7.683, 9.443, 15.679], [9.211, 0.466, 15.246], [3.992, 4.001, 12.208], [9.461, 8.316, 14.673], [7.932, 7.975, 17.314], [8.486, 5.879, 14.747], [2.221, 4.462, 14.037], [5.768, 6.754, 17.314], [0.626, 7.89, 17.459], [2.667, 10.262, 12.551], [9.459, 1.47, 17.35], [4.095, 4.704, 14.879], [2.62, 10.143, 15.066], [9.479, 3.153, 15.431], [9.223, 1.809, 13.682], [5.504, 10.135, 13.316]]}, "notes_on_the_results": {"known_limit": "Where our DFT code holds a lanthanide's 4f shell in the core, it uses pslibrary's PAW files with an added f projector. That projector was set by agreement with VASP, so a repeat in VASP isn't wholly independent. "}, "run_times": ["melt and quench of 2 cells with the learned potential PET-MAD, 64 runs (162 atoms): 2,277 to 5,205 s each on 4 vCPUs (AMD EPYC, Intel Xeon).", "r²SCAN relaxation in our DFT code, 122 runs (162 atoms): 187 to 1,549 s each on 16 vCPUs (AMD EPYC, Intel Xeon).", "HSE06 single point in our DFT code, 3 runs (162 atoms): 560 to 1,473 s each on 16 vCPUs (AMD EPYC, Intel Xeon)."]}